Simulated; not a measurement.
{"step": "cyclo[CH(SiH2)CHCHCHCH]* → (Cp)* + SiH2*", "abbreviations": {"Cp": "cyclopentadienyl, C5H5"}, "face": "C49-TiSi₂(021)", "about": "Part of a network of reactions for the thermal atomic layer deposition of TiSi2 on itself. The slab was cut from the crystal at rev-vdW-DF2's lattice (a = 3.537, b = 13.585, c = 3.572 Å), and is 8.6 Å thick, with its lowest 56% of atoms held and Si outermost. In rev-vdW-DF2 it had the lowest surface energy, by only 0.1%, of 34 endings of 9 low-index faces that aren't polar, each in its smallest cell, at chemical potentials midway between those of the film's equilibria with its two neighbouring solids. In rev-vdW-DF2's tests of this slab with Cl, CO and an adatom, a finer k-mesh than the energies' moved an energy of adsorption by up to 0.010 eV (0.7%), a wider cell (where the site was the same) by 0.01 eV (0.8%), and more held layers by 0.04 eV (3.3%), where the percentages are of those energies' mean size. By rev-vdW-DF2's static energies this ending would take up more Si even at the film's Si-poor limit, so a lone fragment here binds to a face that would probably be partly covered. The solid TiSi2 of a cycle's reactions is the usual form, against which this one's static energy is -0.015 eV an atom in rev-vdW-DF2. The film is taken to be this form of the crystal, though it may grow in another, or be amorphous.", "method": "Plane-wave PAW DFT in our DFT code. rev-vdW-DF2 made the structures and vibrations, from starts that learned potentials proposed, and r²SCAN+rVV10, optB88-vdW and RPBE are single points on those structures. optB88-vdW is close kin to rev-vdW-DF2, so their agreement shows little, and RPBE has no dispersion, so it binds large fragments too weakly. A star marks what is adsorbed. Each fragment is alone in its cell on a clean face, where a film that grows is crowded and rough. Energies are electronic, with no zero-point energy unless they say so. The slab is Ti30Si60, with its lowest 50 atoms held, in a cell of 1.36 nm² by 25 Å, with a dipole correction. Its k-mesh is 2×2 shifted for structures and 3×3 for energies, which are extrapolated from a Gaussian smearing of 0.2 eV. Each energy had a search for lower electronic states. rev-vdW-DF2's also tested for a magnet, and the other methods have spin only where it found one. Wavenumbers are with the slab held still, so by the reduced mass the stretch of a bond to one of its atoms is too low, by up to about half where that atom is much the lighter. Reactants and products are each at their lowest found, and apart, from runs that aren't among those timed here. Atoms count as bonded within 1.22 times the sum of their covalent radii plus 0.1 Å, and hollows of different stacking aren't told apart.", "search": "The learned potential PET-MAD began 18 scans and 40 guesses with the bonds half made, and refined the lowest, which it also tried at 24 other places. Another learned potential climbed from 32 copies of the lowest tops. DFT tried 3 of the lowest paths, and a lower one may exist. Moves between sites and conformers are taken to be faster than the step. One calculator jumped between all these structures, which is the likely cause of any warning on its trajectory's energy.", "known_errors": ["Against 15 barriers of small molecules on Ru, Rh, Ir and NiAl, derived from measurements (three are those of functionals that match molecular beams, one of them RPBE), the mean absolute error was 0.41 eV (46% of the mean size) in rev-vdW-DF2, 0.50 (55%) in r²SCAN+rVV10, 0.35 (39%) in optB88-vdW and 0.16 (18%) in RPBE. On average rev-vdW-DF2 put the 7 from the gas 0.56 eV (77%) too low, the 5 splittings on the surface 0.29 eV (31%) too low and the 3 recombinations 0.28 eV (22%) too high. In rev-vdW-DF2, 29 differences between them of over 0.2 eV (0.87 on average) were 58% off, and 86% had the right sign. So rev-vdW-DF2 missed our pass mark (0.2 eV and 25%, with differences under 50% off and 85% right in sign). RPBE met it. Trends between faces are barely tested. No measured case had a halogen, a precursor or a large ligand, or was on Mo or a silicide.", "A random 162 steps were searched again on PET-MAD alone, about three times as hard and from another seed. In rev-vdW-DF2 its top was over 0.1 eV lower (about 14% of a typical barrier) in 24, and that much higher in 11. Only 10 of the lower ones were converged saddles that lead to the products, and those were at most 0.5 eV lower.", "As a test of the program alone, VASP made r²SCAN+rVV10 single points on the same structures for 1099 steps of smaller fragments without spin. Its barriers differed from our DFT code's by a mean 0.004 eV (0.6% of their mean size), and by at most 0.03."], "outcome": "The top is a saddle that was converged on DFT's forces, with a negative curvature along its mode. DFT relaxations from its two sides gave the structures before and after it. Those could stop at 0.05 eV/Å, so either may be a shelf and no true minimum.", "top_above_the_reactants_eV": {"rev-vdW-DF2": 0.65, "r²SCAN+rVV10": 0.82, "optB88-vdW": 0.61, "RPBE": 0.26, "range": "0.56 eV, 96% of their mean size (0.21 eV without RPBE)"}, "reaction_energy_eV": {"rev-vdW-DF2": 0.08, "r²SCAN+rVV10": 0.05, "optB88-vdW": -0.03, "RPBE": -0.08, "range": "0.16 eV, of values near zero (0.11 eV without RPBE)", "signs": "differ, but only by RPBE's"}, "rates": {"about": "By transition-state theory, at kT/h over the highest in free energy of the top and the two sides, with no tunnelling, diffusion or count of equivalent paths. Where two fragments meet, a constant is per site, and is to be multiplied by both coverages. The adsorbate's atoms vibrate harmonically on a rigid slab, with imaginary modes and those under 50 cm⁻¹ raised to that, which understates the entropy of what is loosely bound.", "°C": [200, 300, 400], "forward": {"rev-vdW-DF2_zero_point_change_to_the_top_eV": -0.01, "rev-vdW-DF2_prefactor_over_the_top_at_300_°C_per_s": "5.3e+14", "log10_rate_constant_per_s": {"rev-vdW-DF2": [7.8, 9.1, 10.0], "r²SCAN+rVV10": [6.0, 7.6, 8.8], "optB88-vdW": [8.3, 9.5, 10.4], "RPBE": [12.0, 12.6, 13.0], "range": [6.0, 5.0, 4.2], "range_without_RPBE": [2.3, 1.9, 1.6]}}, "backward": {"rev-vdW-DF2_zero_point_change_to_the_top_eV": -0.01, "rev-vdW-DF2_prefactor_over_the_top_at_300_°C_per_s": "8.3e+12", "log10_rate_constant_per_s": {"rev-vdW-DF2": [6.9, 8.0, 8.7], "r²SCAN+rVV10": [4.8, 6.3, 7.3], "optB88-vdW": [6.2, 7.4, 8.2], "RPBE": [9.4, 10.0, 10.4], "range": [4.6, 3.7, 3.1], "range_without_RPBE": [2.1, 1.7, 1.4]}}}, "in_rev-vdW-DF2": {"apart": {"cyclo[CH(SiH2)CHCHCHCH]*": "Si to 1 Si and 2 Ti; H to 1 Ti; C to 1 Si (×4)", "(Cp)*": "C to 1 Si", "SiH2*": "Si to 2 Si and 2 Ti; H to 1 Ti"}, "along_the_path": {"before": {"eV_against_the_top_on_the_structures_mesh": -0.02, "parting_Si1–C4_Å": 2.1, "bonded": "Si to 1 Si and 2 Ti; H to 1 Ti; C to 1 Si"}, "top": {"eV_against_the_top_on_the_structures_mesh": 0.0, "parting_Si1–C4_Å": 2.35, "bonded": "Si to 3 Si and 2 Ti; H to 1 Ti; C to 1 Si"}, "after": {"eV_against_the_top_on_the_structures_mesh": -0.21, "parting_Si1–C4_Å": 3.29, "bonded": "Si to 3 Si and 2 Ti; H to 1 Ti; C to 1 Si"}}, "at_the_top": {"bonds_to_the_slab_Å": {"Si1–Ti(s)": [2.61, 2.68], "Si1–Si(s)": [2.77, 2.9, 2.9], "H3–Ti(s)": [1.9], "C12–Si(s)": [2.03]}, "own_bonds_Å": {"Si1–H2": 1.5, "Si1–H3": 1.63, "Si1–C4": 2.35, "C4–C6": 1.4, "C6–C8": 1.42, "C8–C10": 1.38, "C4–C12": 1.49, "C10–C12": 1.46}, "bader_charge_e": -0.64, "bader_charges_e": {"Si1": 1.09, "C4": -0.22, "C6": -0.03, "C8": -0.02, "C10": -0.03, "C12": -0.47}, "work_function_eV": {"clean": 4.95, "with_it": 4.25}, "d_band_centre_of_the_bonded_atoms_when_clean_eV": 1.01, "largest_move_of_a_slab_atom_Å": 0.26, "wavenumbers_cm-1": "94i 54 70 102 131 183 212 259 266 542 576 618 624 712 750 783 800 815 839 869 914 948 991 1053 1059 1096 1217 1246 1275 1360 1381 1387 1475 2076 3000 3091 3109 3120 3136", "structure_Å": "Si1 0.00 0.00 0.92; H2 -0.63 -0.90 1.94; H3 1.54 -0.54 0.93; C4 0.63 1.47 2.64; H5 -0.40 1.81 2.75; C6 1.25 0.48 3.42; H7 0.73 -0.32 3.94; C8 2.66 0.64 3.36; H9 3.39 -0.03 3.82; C10 2.95 1.75 2.60; H11 3.95 2.12 2.36; C12 1.72 2.31 2.07; H13 1.59 3.41 2.11; Ti(s) 1.73 -0.52 -0.96; Ti(s) -0.85 1.67 -1.00; Si(s) 0.01 -2.59 -0.38; Si(s) -2.60 -0.23 -0.36; Si(s) 1.66 2.04 0.06"}}, "run_times": ["a search for a fragment's poses with the learned potential PET-MAD (103 atoms): 698 s on 16 vCPUs (AMD EPYC).", "a search for a step's saddles with the learned potential PET-MAD (103 atoms): 1,741 s on 16 vCPUs (Intel Xeon).", "rev-vdW-DF2 search for a saddle and its ends in our DFT code, with the learned potential PET-MAD choosing the steps, 2 runs (103 atoms): 875 to 1,374 s each on 16 vCPUs (Intel Xeon).", "rev-vdW-DF2 relaxation of a slab in our DFT code (90 atoms): 52 s on 16 vCPUs (Intel Xeon).", "rev-vdW-DF2 single point on a slab in our DFT code, with a search for lower electronic states, 3 runs (90 to 103 atoms): 31 to 377 s each on 16 vCPUs (AMD EPYC, Intel Xeon).", "r²SCAN+rVV10 single point on a slab in our DFT code, with a search for lower electronic states, 2 runs (90 to 103 atoms): 119 to 141 s each on 16 vCPUs (AMD EPYC).", "optB88-vdW single point on a slab in our DFT code, with a search for lower electronic states, 2 runs (90 to 103 atoms): 33 to 51 s each on 16 vCPUs (AMD EPYC).", "RPBE single point on a slab in our DFT code, with a search for lower electronic states, 2 runs (90 to 103 atoms): 33 to 44 s each on 16 vCPUs (AMD EPYC).", "searches for saddles and their ends with a learned potential, and not DFT (103 atoms): 28 s on one shared H100.", "rev-vdW-DF2 force constants of an adsorbate by finite differences in our DFT code, 3 runs (103 atoms): 489 to 666 s each on 16 vCPUs (AMD EPYC, Intel Xeon)."]}